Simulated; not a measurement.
{"material": "amorphous SiO₂/largely crystalline HfO₂ with an oxide layer of 50% Mo and 50% Pr", "family": "dipole layers between amorphous silica and largely crystalline hafnia", "design": {"dopant": "Pr", "codopant": "Mo", "share": 50}, "added_cations_1e14_per_cm2": {"Mo": 3.63, "Pr": 3.63}, "method": "Learned potentials made this structure. NEP89 quenched the two films, and PET-MAD relaxed them, and then, with every mass set to 25 u, melted the middle of the stack at 5000 K, held it at 3200 K for 4.5 ps, cooled it to 1400 K in 9 ps and then to 100 K, and relaxed it. r²SCAN in our DFT code at 500 eV (PAW, Γ point, dipole correction) then relaxed it for up to 12 steps, towards 0.12 eV/Å. Atoms tagged 0 stayed where the potentials put them, and those tagged 2 moved as one body. The undoped stacks' and crystalline oxides' values were calculated beforehand in our DFT code, with the same PAW files. A threshold shift is the vacuum step of a blank, which is the same stack with a layer of HfO₂, less this stack's. The learned potential is poor for open 4f shells, so it melted La in place of Pr, and only the DFT relaxation tells the two apart. There Pr is trivalent, with its 4f electrons held in the core, so their levels are left out of the gap.", "check_against_measurements": "This method missed its check: for six elements, differences between mean shifts were 0.32 V off, where 0.25 was allowed and predicting no change gives 0.44. That supports a large change's direction, and not its size. The other quantities are unchecked. No measured shift was compared for Mo. No measured shift was compared for Pr.", "limits": "There is no silicon channel, gate metal or fixed charge, and the layer was put at the interface by hand. The potentials have no explicit long-range electrostatics. PET-MAD's energies favour large dipoles more than r²SCAN's do, so it probably exaggerates differences between layers. The slab's free faces can set its gap. The melt's height is fixed by an assumed volume for each oxide, which the added thickness mostly repeats.", "note": "This is one small glass. Its step scatters from glass to glass by 0.6 to 1.2 V, depending on the layer, so only the mean of many is a prediction. A state's shares are as our DFT code divides it among the atoms, and another division would give other shares.", "caution": "Some of these results are doubtful; see the notes after them.", "zero_of_the_shifts": "The blank only adds HfO₂ to HfO₂, which should shift nothing, yet its vacuum step lies 0.26 ± 0.05 V from that of the stack with no layer, for an unknown cause. So the zero of these shifts is unsure by about that much, and those from the blank were mostly more negative than the measured ones.", "threshold_shift_of_all_cells_V": {"mean": -0.447, "standard_error": 0.077, "cells": 127, "mean_from_the_stack_with_no_layer": -0.185}, "r2SCAN": {"vacuum_step_hafnia_less_silica_eV": -0.507, "slab_gap_eV": 2.569, "highest_filled_state_shares": {"O": 0.95, "Si": 0.0, "Hf": 0.05, "Pr": 0.0, "Mo": 0.0}, "lowest_empty_state_shares": {"O": 0.41, "Si": 0.01, "Hf": 0.0, "Pr": 0.03, "Mo": 0.56}, "threshold_shift_V": -0.664, "largest_force_left_eV_per_angstrom": 1.231, "dopants": {"Mo": {"effective_coordination_number": 3.99, "oxygen_bond_angstrom": 1.776, "share_of_its_oxygens_on_Si": 0.12, "share_of_its_oxygens_on_Hf": 0.29}, "Pr": {"effective_coordination_number": 5.39, "oxygen_bond_angstrom": 2.412, "share_of_its_oxygens_on_Si": 0.24, "share_of_its_oxygens_on_Hf": 0.29}}, "Si_O_Si_bridges": 45, "oxygens_on_one_Si": 6, "O_O_bonds": 0}, "structure_from_the_learned_potentials": {"cell_angstrom": [10.5, 10.5, 30.0], "elements": "O O O O O Si Si O O O O O O O Si O O Si O O O Si Si Si Si O O Si O O O Si O Si O O O O O O O Si O O O Si O Si O O Si Si O O Si O Si O O Si Si O O O Si O Si O O Si O Si Hf Hf Hf Hf Hf O O O O Hf O O Hf O Hf Hf Hf O O O O Hf O Hf O O O O O O O O O O O O O O O Hf Hf O Hf O Hf O O O Hf O Hf O O O O Hf O Hf O Hf Hf Hf O O O O O O O O O Hf Pr Mo O O O O Pr O O O O O O O O O O O Mo O Mo Pr Pr Mo O O", "tags": "11101111001111100001111010001011000001101101100001000001001011000110000121212121212221212211122211122221221121121221221211112211111121221221221111111111111111111111111111", "positions_angstrom": [[7.411, 0.322, 11.279], [2.051, 7.474, 10.333], [2.33, 4.463, 9.896], [6.349, 4.383, 5.711], [6.684, 9.126, 9.109], [3.534, 9.854, 11.811], [2.034, 7.374, 11.964], [5.0, 9.863, 11.108], [3.03, 7.819, 6.064], [0.044, 4.913, 8.442], [10.36, 0.378, 9.806], [5.964, 2.956, 13.115], [8.076, 0.767, 13.989], [6.08, 5.075, 11.764], [9.572, 7.916, 12.879], [4.617, 9.996, 6.232], [5.6, 1.878, 5.718], [1.66, 4.864, 8.498], [2.139, 3.711, 7.466], [3.228, 8.359, 12.455], [7.174, 6.672, 9.535], [5.488, 3.573, 11.687], [2.433, 8.778, 9.388], [7.954, 4.515, 5.976], [6.5, 9.594, 10.688], [3.749, 8.804, 8.413], [10.024, 2.492, 7.397], [2.183, 3.877, 5.845], [5.893, 2.821, 10.261], [4.959, 3.397, 7.791], [9.305, 9.481, 12.56], [10.319, 1.802, 10.579], [3.728, 3.622, 5.415], [8.817, 10.15, 6.112], [9.662, 0.844, 5.38], [1.021, 2.878, 5.25], [1.15, 9.013, 8.41], [1.326, 2.324, 10.932], [7.107, 8.307, 11.471], [2.187, 6.271, 7.903], [2.009, 5.792, 12.372], [2.733, 3.021, 10.537], [5.723, 0.973, 8.19], [9.35, 8.417, 9.779], [2.552, 9.955, 10.498], [6.803, 7.678, 8.263], [1.872, 5.429, 5.436], [10.202, 9.527, 8.894], [5.679, 7.827, 7.094], [0.689, 7.81, 12.818], [5.149, 3.364, 6.163], [10.038, 2.383, 5.769], [9.385, 9.998, 7.613], [8.171, 4.303, 7.591], [5.798, 0.552, 6.608], [3.55, 2.058, 9.51], [9.48, 3.697, 8.339], [8.848, 3.365, 5.23], [9.573, 1.572, 12.004], [4.233, 8.568, 6.898], [8.185, 7.508, 10.523], [9.446, 2.957, 9.793], [7.244, 10.468, 6.228], [8.555, 5.945, 5.459], [9.135, 7.288, 6.178], [8.732, 6.304, 17.381], [5.071, 2.281, 8.959], [8.223, 7.359, 7.537], [0.26, 7.228, 6.356], [1.817, 6.752, 6.392], [8.934, 8.699, 5.377], [8.551, 0.407, 12.451], [1.0, 1.317, 24.334], [5.31, 4.819, 20.665], [3.595, 3.067, 23.249], [0.047, 8.292, 20.564], [8.843, 6.567, 23.226], [3.872, 3.055, 21.104], [2.479, 4.816, 22.954], [9.13, 3.0, 21.15], [7.724, 4.818, 22.942], [2.692, 3.174, 19.258], [4.966, 3.071, 24.723], [7.408, 10.061, 24.759], [6.26, 1.315, 24.346], [9.088, 10.081, 21.029], [3.596, 6.569, 23.247], [7.804, 3.002, 19.57], [8.841, 10.067, 23.225], [2.152, 3.064, 24.77], [6.599, 1.372, 19.065], [9.152, 6.53, 20.882], [3.966, 8.411, 19.207], [6.26, 4.817, 24.343], [10.21, 3.066, 24.701], [1.005, 4.814, 24.336], [9.112, 1.376, 19.119], [9.275, 8.51, 18.971], [1.149, 2.977, 20.565], [5.005, 1.323, 22.764], [5.006, 8.317, 22.762], [7.409, 6.567, 24.757], [2.151, 6.567, 24.763], [3.891, 10.104, 21.152], [7.725, 8.316, 22.938], [10.252, 1.32, 22.744], [3.929, 4.765, 19.189], [1.381, 5.028, 18.923], [10.253, 8.321, 22.746], [5.934, 6.139, 15.245], [7.932, 2.776, 16.356], [6.262, 8.314, 24.341], [7.882, 6.542, 19.234], [7.408, 3.068, 24.759], [1.004, 8.318, 24.334], [6.396, 10.083, 20.811], [3.594, 10.07, 23.246], [4.964, 10.07, 24.718], [6.776, 4.762, 19.114], [2.15, 10.067, 24.767], [2.646, 9.97, 19.552], [1.19, 6.57, 20.873], [5.186, 1.337, 20.633], [6.388, 3.047, 20.996], [10.211, 6.568, 24.7], [4.964, 6.568, 24.722], [1.795, 3.665, 14.366], [5.368, 8.299, 20.639], [8.045, 10.356, 16.902], [2.73, 6.616, 19.35], [3.792, 3.364, 11.758], [0.097, 4.828, 20.617], [8.842, 3.068, 23.226], [10.468, 1.249, 20.593], [2.477, 1.319, 22.951], [10.253, 4.815, 22.748], [1.166, 0.71, 18.732], [2.48, 8.32, 22.953], [5.003, 4.822, 22.763], [1.479, 8.28, 19.045], [10.208, 10.073, 24.7], [7.724, 1.316, 22.948], [3.886, 6.569, 21.062], [7.829, 10.12, 19.341], [10.357, 4.244, 17.055], [4.283, 5.713, 15.878], [3.149, 6.029, 14.592], [6.786, 8.293, 19.029], [2.668, 0.998, 15.921], [0.684, 6.017, 15.537], [3.952, 2.189, 14.246], [8.998, 6.787, 11.747], [1.166, 10.046, 20.949], [0.669, 9.812, 16.534], [4.279, 3.975, 16.067], [5.858, 1.14, 15.64], [8.856, 7.464, 14.237], [3.693, 1.308, 19.184], [9.998, 4.822, 13.483], [3.595, 6.531, 17.307], [1.689, 2.863, 17.53], [9.316, 4.431, 19.099], [1.155, 1.015, 16.799], [6.413, 6.557, 20.835], [7.574, 1.174, 15.757], [9.555, 8.126, 16.485], [7.387, 5.397, 13.526], [1.142, 5.218, 13.969], [3.39, 0.514, 12.868], [10.352, 1.881, 15.99]]}, "structure_after_r2SCAN": {"cell_angstrom": [10.5, 10.5, 30.0], "elements": "O O O O O Si Si O O O O O O O Si O O Si O O O Si Si Si Si O O Si O O O Si O Si O O O O O O O Si O O O Si O Si O O Si Si O O Si O Si O O Si Si O O O Si O Si O O Si O Si Hf Hf Hf Hf Hf O O O O Hf O O Hf O Hf Hf Hf O O O O Hf O Hf O O O O O O O O O O O O O O O Hf Hf O Hf O Hf O O O Hf O Hf O O O O Hf O Hf O Hf Hf Hf O O O O O O O O O Hf Pr Mo O O O O Pr O O O O O O O O O O O Mo O Mo Pr Pr Mo O O", "tags": "11101111001111100001111010001011000001101101100001000001001011000110000121212121212221212211122211122221221121121221221211112211111121221221221111111111111111111111111111", "positions_angstrom": [[7.47, 0.229, 11.309], [2.179, 7.411, 10.296], [2.327, 4.44, 9.887], [6.349, 4.383, 5.711], [6.749, 9.116, 9.093], [3.589, 9.836, 11.733], [2.204, 7.305, 11.925], [5.032, 9.762, 10.995], [3.03, 7.819, 6.064], [0.044, 4.913, 8.442], [10.356, 0.373, 9.794], [6.016, 2.769, 13.049], [8.216, 0.537, 13.995], [6.185, 4.923, 11.692], [9.687, 7.738, 12.722], [4.617, 9.996, 6.232], [5.6, 1.878, 5.718], [1.66, 4.864, 8.498], [2.139, 3.711, 7.466], [3.318, 8.355, 12.427], [7.143, 6.632, 9.493], [5.504, 3.46, 11.675], [2.438, 8.751, 9.376], [7.954, 4.515, 5.976], [6.554, 9.535, 10.684], [3.749, 8.804, 8.413], [10.024, 2.492, 7.397], [2.183, 3.877, 5.845], [5.899, 2.713, 10.245], [4.959, 3.397, 7.791], [9.398, 9.312, 12.489], [10.327, 1.786, 10.578], [3.728, 3.622, 5.415], [8.817, 10.15, 6.112], [9.662, 0.844, 5.38], [1.021, 2.878, 5.25], [1.15, 9.013, 8.41], [1.326, 2.316, 10.913], [7.166, 8.231, 11.437], [2.187, 6.271, 7.903], [2.368, 5.745, 12.38], [2.746, 2.985, 10.515], [5.723, 0.973, 8.19], [9.37, 8.387, 9.743], [2.541, 9.923, 10.475], [6.803, 7.678, 8.263], [1.872, 5.429, 5.436], [10.202, 9.527, 8.894], [5.679, 7.827, 7.094], [0.788, 7.656, 12.648], [5.149, 3.364, 6.163], [10.038, 2.383, 5.769], [9.385, 9.998, 7.613], [8.171, 4.303, 7.591], [5.798, 0.552, 6.608], [3.525, 2.032, 9.454], [9.48, 3.697, 8.339], [8.848, 3.365, 5.23], [9.617, 1.479, 12.013], [4.233, 8.568, 6.898], [8.205, 7.449, 10.444], [9.444, 2.953, 9.802], [7.244, 10.468, 6.228], [8.555, 5.945, 5.459], [9.135, 7.288, 6.178], [9.251, 5.354, 16.914], [5.056, 2.26, 8.947], [8.223, 7.359, 7.537], [0.26, 7.228, 6.356], [1.817, 6.752, 6.392], [8.934, 8.699, 5.377], [8.652, 0.253, 12.44], [1.603, 0.354, 23.874], [5.875, 3.856, 20.199], [4.198, 2.105, 22.79], [0.618, 7.371, 20.132], [9.446, 5.605, 22.766], [4.465, 2.092, 20.629], [3.081, 3.853, 22.494], [9.708, 2.052, 20.662], [8.326, 3.856, 22.482], [3.271, 2.197, 18.774], [5.569, 2.109, 24.263], [8.011, 9.099, 24.3], [6.863, 0.353, 23.886], [9.684, 9.112, 20.601], [4.199, 5.606, 22.787], [8.368, 2.047, 19.011], [9.444, 9.104, 22.765], [2.755, 2.102, 24.311], [7.152, 0.366, 18.581], [9.732, 5.582, 20.43], [4.519, 7.464, 18.787], [6.863, 3.854, 23.883], [10.813, 2.104, 24.241], [1.607, 3.852, 23.876], [9.679, 0.368, 18.689], [9.818, 7.571, 18.555], [1.727, 2.06, 20.088], [5.608, 0.361, 22.304], [5.608, 7.355, 22.303], [8.012, 5.605, 24.297], [2.754, 5.605, 24.303], [4.459, 9.165, 20.682], [8.327, 7.354, 22.479], [10.855, 0.358, 22.285], [4.442, 3.851, 18.759], [1.896, 4.123, 18.469], [10.856, 7.358, 22.286], [6.349, 5.696, 15.016], [8.347, 1.92, 16.647], [6.865, 7.352, 23.881], [8.439, 5.556, 18.805], [8.011, 2.106, 24.299], [1.607, 7.356, 23.874], [6.971, 9.12, 20.393], [4.196, 9.108, 22.786], [5.567, 9.108, 24.258], [7.305, 3.836, 18.65], [2.752, 9.105, 24.307], [3.227, 9.052, 19.087], [1.759, 5.633, 20.463], [5.773, 0.384, 20.171], [6.977, 2.085, 20.469], [10.814, 5.606, 24.241], [5.567, 5.606, 24.263], [1.773, 3.159, 14.075], [5.941, 7.33, 20.192], [8.408, 9.416, 16.522], [3.253, 5.693, 18.976], [3.814, 3.332, 11.709], [0.652, 3.88, 20.174], [9.444, 2.105, 22.766], [11.034, 0.336, 20.154], [3.08, 0.357, 22.491], [10.856, 3.853, 22.288], [1.829, 0.003, 18.309], [3.082, 7.358, 22.493], [5.606, 3.859, 22.304], [2.024, 7.367, 18.613], [10.811, 9.11, 24.24], [8.327, 0.354, 22.488], [4.478, 5.625, 20.63], [8.378, 9.149, 18.952], [11.001, 3.489, 16.662], [4.822, 4.979, 15.623], [3.687, 4.809, 14.326], [7.343, 7.314, 18.582], [3.04, 0.095, 15.343], [1.111, 5.553, 15.275], [4.067, 1.961, 14.302], [9.067, 6.65, 11.573], [1.742, 9.137, 20.461], [1.101, 9.042, 16.229], [5.157, 3.346, 16.028], [6.085, 0.505, 15.694], [9.012, 7.146, 14.039], [4.322, 0.363, 18.703], [10.276, 4.66, 13.112], [3.928, 5.76, 16.91], [2.494, 2.081, 16.911], [9.853, 3.516, 18.654], [1.654, 0.224, 16.384], [6.992, 5.589, 20.403], [7.788, 0.466, 15.804], [10.054, 7.329, 16.204], [7.707, 5.051, 13.281], [1.42, 4.806, 13.678], [3.496, 0.57, 12.67], [10.801, 1.197, 15.773]]}, "notes_on_the_results": {"known_limit": "Where our DFT code holds a lanthanide's 4f shell in the core, it uses pslibrary's PAW files with an added f projector. That projector was set by agreement with VASP, so a repeat in VASP isn't wholly independent. "}, "run_times": ["melt and quench of 2 cells with the learned potential PET-MAD, 64 runs (170 atoms): 4,188 to 8,327 s each on 4 vCPUs (AMD EPYC).", "r²SCAN relaxation in our DFT code, 128 runs (170 atoms): 178 to 1,289 s each on 16 vCPUs (AMD EPYC, Intel Xeon).", "HSE06 single point in our DFT code, 4 runs (170 atoms): 519 to 1,327 s each on 16 vCPUs (AMD EPYC, Intel Xeon)."]}